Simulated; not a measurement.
{"material": "amorphous Al₂SiO₅", "defect": "P in place of Si", "method": "These results are calculated by density functional theory, in the hybrid HSE06 unless a key names another functional. The film is modelled by 6 periodic cells, with no surface, which were chosen from 8 for a low energy, a wide gap and few dangling bonds. First the learned potential PET-MAD-S 1.6 quenched them from the melt at about 70 K/ps, with springs to keep hot anions from pairing. r²SCAN then aged each by keeping whichever of over 100 local disturbances lowered it, and r²SCAN+rVV10 relaxed it to zero stress. Plain r²SCAN then relaxed its atoms once more. Each site is a random Si atom of a cell. The film only relaxes about the defect, and isn't melted or annealed with it, so an impurity that was there during growth may be bonded otherwise. Our plane-wave PAW DFT code relaxed each charge at fixed volume and spin, first in r²SCAN (500 eV) from distorted starts and from the neighbouring charges' structures, and then in HSE06 (450 eV) from the best of those, at the k-point (¼, ¼, ¼), with Γ too for the band edges. Spin–orbit coupling and zero-point motion are left out. Charged cells have Kumagai and Oba's correction, and vertical levels that of Gake et al., both in our own code, with the film's dielectric constants from perturbation theory in r²SCAN, at Γ in one to three of its cells.", "known_error": "In our tests, mostly on vacancies, H and main-group guests in oxides and nitrides, a site's thermodynamic level in HSE06 moved by 0.05 eV in VASP at the same structures (root mean square), by 0.2 in a cell four times as large, and by 0.2 with 60% more starts, which moved a mean of six sites by 0.1. Most hardly moved, and a few by 1 eV or more. Those starts moved HSE06's vertical levels by 0.4 eV, and formation energies in both HSE06 and r²SCAN by 0.2, apart from two sites in Si₃N₄. Where we compared them, HSE06's gaps of such cells lay from about 1.5 eV under measured ones (SiO₂ and AlN) to about 1 over (Nb₂O₅), so whether a level near an edge is in a real film's gap isn't settled.", "check_against_measurements": "In HSE06, eleven vertical levels in amorphous oxides were 0.9 eV from measured absorption, photoemission and detrapping energies (root mean square), which misses our bar of 0.6, though an absorption also has the attraction that these leave out. The error in a change was 1.2 eV, against 2.1 for predicting none. HSE06's thermodynamic levels in two silicate glasses failed against redox potentials in melts: under 80% of pairs were in order, and changes were worse than predicting none. A melt compensates each charge and these cells don't, and the errors follow the defect's charge, by about 1 eV for each unit.", "warnings": ["Some of these results are doubtful; see the notes after them."], "definitions": "A level is the Fermi level at which two relaxed charges are equal in energy, whatever barrier lies between them. A vertical level keeps the atoms of its first charge, and has no attraction between electron and hole. Each method's edges are its own highest filled and lowest empty levels of the same cell with nothing added. They can be tail states, and they and the film's own traps can lie on the miscoordinated atoms that a fast quench leaves. U is the level at which a charge gains an electron less that at which it loses one. It is given only at sites where every carrier is on or beside the defect, and the spin on the P changes in both steps with no bond between anions made or broken, so its mean needn't be the difference of the mean levels. A carrier counts as spread if under about half of it lies in a sphere of 15 atoms' volume. So small a cell can't hold a shallow, hydrogen-like state. A state with no unpaired electron is spin-restricted. Each method has its own state of each charge, which is the lowest that it found, except that one with a spread carrier has to be 0.7 eV lower to count, and one with a carrier trapped elsewhere 0.5 eV. Charges that weren't tried can be lower, as the film itself can trap further carriers. A bond is any contact within 0.45 Å of the covalent radii's sum that no third atom bridges at over 80°. Formation energies have the Fermi level at the method's own valence edge, and exchange atoms with black P and Si. They leave out what the glass itself gained, where undoing the defect shows a gain. If the P held all the change, its formal valence would be the charge plus 4.", "charges_tried": ["+1", "0", "−1"], "sites": 6, "levels": [{"charges": "+1/0", "above_valence_edge_in_hse06_ev": {"mean": 4.91, "standard_deviation": 0.51, "sites": 6}, "below_conduction_edge_in_hse06_ev": {"mean": 0.83, "standard_deviation": 0.53, "sites": 6}, "above_valence_edge_by_site_in_hse06_ev": [4.96, 5.68, 4.75, 4.11, 5.06, 4.87], "above_valence_edge_in_r2scan_ev": {"mean": 3.94, "standard_deviation": 0.51, "sites": 6}}, {"charges": "0/−1", "above_valence_edge_in_hse06_ev": {"mean": 3.17, "standard_deviation": 0.56, "sites": 6}, "below_conduction_edge_in_hse06_ev": {"mean": 2.57, "standard_deviation": 0.56, "sites": 6}, "above_valence_edge_by_site_in_hse06_ev": [3.4, 3.08, 2.68, 3.58, 3.88, 2.41], "above_valence_edge_in_r2scan_ev": {"mean": 2.37, "standard_deviation": 0.53, "sites": 6}}, {"charges": "+1/−1", "above_valence_edge_in_hse06_ev": {"mean": 4.04, "standard_deviation": 0.35, "sites": 6}, "below_conduction_edge_in_hse06_ev": {"mean": 1.7, "standard_deviation": 0.37, "sites": 6}, "above_valence_edge_by_site_in_hse06_ev": [4.18, 4.38, 3.72, 3.85, 4.47, 3.64], "above_valence_edge_in_r2scan_ev": {"mean": 3.15, "standard_deviation": 0.35, "sites": 6}}], "vertical_levels": [{"from_charge": "0", "to_charge": "+1", "above_valence_edge_in_hse06_ev": {"mean": 1.14, "standard_deviation": 0.66, "sites": 6}, "below_conduction_edge_in_hse06_ev": {"mean": 4.6, "standard_deviation": 0.72, "sites": 6}, "above_valence_edge_by_site_in_hse06_ev": [1.41, 1.93, 0.09, 0.78, 1.62, 1.01]}, {"from_charge": "0", "to_charge": "−1", "above_valence_edge_in_hse06_ev": {"mean": 5.89, "standard_deviation": 0.52, "sites": 6}, "below_conduction_edge_in_hse06_ev": {"mean": -0.15, "standard_deviation": 0.58, "sites": 6}, "above_valence_edge_by_site_in_hse06_ev": [6.16, 6.36, 4.98, 5.79, 6.32, 5.73], "notes_on_hse06": ["At 5 of the 6 sites it lies within the conduction band."]}, {"from_charge": "−1", "to_charge": "0", "above_valence_edge_in_hse06_ev": {"mean": 0.71, "standard_deviation": 0.58, "sites": 6}, "below_conduction_edge_in_hse06_ev": {"mean": 5.03, "standard_deviation": 0.59, "sites": 6}, "above_valence_edge_by_site_in_hse06_ev": [0.85, 0.19, 0.3, 1.31, 1.45, 0.17]}], "u_by_charge_in_hse06_ev": {"0": {"mean": -1.73, "standard_deviation": 0.8, "sites": 6}}, "states_in_hse06": [{"charge": "+1", "sites_where_it_is_the_lowest_of_the_charges_tried_somewhere_in_the_gap": 6, "sites_by_unpaired_electrons": {"0": 6}, "bonds_of_the_added_P": {"O": {"mean_number": 4.0, "mean_length_angstrom": 1.54}}, "formation_energy_in_r2scan_ev": {"mean": 0.2, "standard_deviation": 0.26, "sites": 6}}, {"charge": "0", "sites_by_where_its_carriers_lie": {"on or beside the defect": 6}, "sites_where_it_is_the_lowest_of_the_charges_tried_somewhere_in_the_gap": 0, "sites_by_unpaired_electrons": {"1": 6}, "sites_by_element_with_most_spin": {"P": 6}, "spin_on_the_added_P_where_the_state_has_unpaired_electrons": {"mean": 0.52, "standard_deviation": 0.02, "sites": 6}, "bonds_of_the_added_P": {"O": {"mean_number": 3.7, "mean_length_angstrom": 1.62}}, "formation_energy_in_r2scan_ev": {"mean": 4.13, "standard_deviation": 0.65, "sites": 6}}, {"charge": "−1", "sites_by_where_its_carriers_lie": {"on or beside the defect": 6}, "sites_where_it_is_the_lowest_of_the_charges_tried_somewhere_in_the_gap": 6, "sites_by_unpaired_electrons": {"0": 6}, "bonds_of_the_added_P": {"O": {"mean_number": 3.0, "mean_length_angstrom": 1.6}, "Al": {"mean_number": 0.3, "mean_length_angstrom": 2.51}, "Si": {"mean_number": 0.2, "mean_length_angstrom": 2.26}}, "formation_energy_in_r2scan_ev": {"mean": 6.5, "standard_deviation": 0.69, "sites": 6}}], "film": {"cells": 6, "atoms_in_a_cell": {"Al": 28, "O": 70, "Si": 14}, "atoms_of_all_its_cells_by_number_of_bonds_in_r2scan": {"Al": {"4": 94, "5": 68, "6": 6}, "O": {"2": 172, "3": 244, "4": 4}, "Si": {"4": 80, "5": 4}}, "density_in_r2scan_rvv10_g_per_cm3": 2.79, "static_dielectric_constant_in_r2scan": 6.5, "electronic_dielectric_constant_in_r2scan": 2.54, "gap_in_hse06_ev": 5.74, "gap_in_r2scan_ev": 4.6, "cells_found_to_trap_one_hole_stably_with_nothing_added_in_hse06": "6 of 6", "level_of_that_hole_above_valence_edge_in_hse06_ev": {"mean": 0.53, "standard_deviation": 0.25, "sites": 6}, "cells_found_to_trap_one_electron_stably_with_nothing_added_in_hse06": "3 of 6"}, "notes_on_the_results": {"warnings": ["HSE06 often shares a hole between two O in silica, as at five of our six sites of Al there, where spin resonance finds it on one."]}, "run_times": ["a batch of r²SCAN relaxations in our DFT code, 76 runs (112 atoms): 14 to 1,013 s each on 16 vCPUs (AMD EPYC, Intel Xeon).", "a batch of r²SCAN single points in our DFT code, 6 runs (112 atoms): 9 to 12 s each on 16 vCPUs (AMD EPYC).", "a batch of HSE06 relaxations in our DFT code, 30 runs (112 atoms): 51 to 351 s each on 16 vCPUs (AMD EPYC).", "a batch of HSE06 single points in our DFT code, 12 runs (112 atoms): 20 to 345 s each on 16 vCPUs (AMD EPYC)."]}